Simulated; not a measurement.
{"formula": "TiAs2", "space_group": "I4/mcm", "property": "relaxed structure and formation energy", "method": {"name": "r²SCAN", "program": "dft", "known_error": "On compounds other than oxides and halides in our tests, it missed measured formation enthalpies by 0.06 eV per atom and volumes by 1.6% on average. Its competing phases and elements may have used any of our builds. Put on one zero, their energies agreed within 0.13 meV per atom in nine of ten, but about one magnetic run in fifty ended in another state."}, "notes": ["A learned potential took the relaxation's first steps, and DFT finished it. No distortion of lower symmetry was looked for, except any that an order of spins or orbitals brings, so the crystal may be unstable against one.", "The hull is built from a list of measured and predicted phases of these elements, in the same method. Most of those were relaxed by a learned potential and then loosely by DFT, which in a few left the potential's cell as it was.", "In our tests the cohesive energies of 22 transition metals missed by 0.4 eV per atom on average, and a compound carries its elements' errors in proportion.", "The states at the Fermi level are averaged over about 0.1 eV.", "The formation energy is relative to ω-Ti (lower in r²SCAN than its usual form) and black As (not its usual form)."], "structure": {"cell": {"a": 5.779, "c": 6.25}, "sites": [["Ti", "4a", 0, 0, 0.25], ["As", "8h", 0.1473, 0.6473, 0]], "relaxed_in": "r²SCAN", "before_relaxation": {"source": "a calculated one from the Alexandria database", "space_group": "I4/mcm", "cell": {"a": 6.028, "c": 5.686}, "sites": [["Ti", "4a", 0, 0, 0.25], ["As", "8h", 0.1452, 0.6452, 0]]}}, "values": {"formation_energy_eV_per_atom": -0.656, "energy_above_hull_meV_per_atom": 51, "cohesive_energy_eV_per_atom": 4.13, "band_gap_eV": 0.0, "states_at_fermi_level_per_eV_per_atom": 0.21, "unenhanced_sommerfeld_coefficient_mJ_per_K2_per_mol_of_atoms": 0.51, "density_g_per_cm3": 6.29, "volume_Å3_per_atom": 17.39, "magnetic_order": "none", "dimensions_of_bonding": 3, "is_polar": false, "nearest_neighbours_Å": {"As–As": 2.41, "Ti–As": 2.71}, "neighbours": {"Ti": "8 As at 2.71 Å and 2 Ti at 3.12 Å [TiAs₈ square antiprism]", "As": "1 As at 2.41 Å and 4 Ti at 2.71 Å"}, "lowest_mixture_of_other_formulas": [{"formula": "TiAs", "space_group": "P6_3/mmc", "share_of_atoms": 0.667, "formation_energy_eV_per_atom": -1.06, "structure_is_from": "the Materials Project"}, {"formula": "As", "share_of_atoms": 0.333}], "energy_above_that_mixture_meV_per_atom": 51}, "notes_on_the_results": {"notes": ["Through its 8 As, Ti shares faces with 2 Ti, edges with 4 Ti, and corners with 8 Ti.", "Another structure of this formula, one from the Materials Project in space group Pnnm, lies 39 meV per atom below the crystal. That structure has a formation energy of −0.695 eV per atom and 17.2 Å³ per atom, and is listed with 24 atoms in its primitive cell. On its own mesh of k-points, that structure's gap is zero in r²SCAN. The Materials Project or the COD lists a sample in that space group.", "The relaxed crystal is itself among the listed phases, one built by analogy with a form of TiSb₂.", "No lower state came from starting with parallel spins.", "Its electrons could fill whole bands, but these overlap the next by at least 0.76 eV."]}, "run_times": {"relaxation_and_ground_state": ["The learned potential PET-MAD, first guess at the structure, which DFT may not use (6 atoms): 10 s on 4 vCPUs (AMD EPYC).", "r²SCAN single point, 5 runs (6 atoms): from 7 s (7×7×7 k-mesh, light settings) to 15 s (864 k-points) on 4 vCPUs (Intel Xeon), summing to 56 s.", "r²SCAN relaxation (6 atoms, 384 k-points, 7 steps): 18 s on 4 vCPUs (Intel Xeon).", "r²SCAN single point with band energies (6 atoms, 8×8×8 k-mesh, bands at 196 k-points): 25 s on 4 vCPUs (Intel Xeon).", "Together these used 7.3 vCPU-minutes."]}}